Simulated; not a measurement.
{"formula": "SiO2", "space_group": "Fd-3m", "property": "Seebeck coefficient against doping and temperature", "of": {"carriers": "holes"}, "method": {"name": "Boltzmann equation at a constant relaxation time, on HSE06's bands with spin–orbit coupling, as our own script fitted them to its levels and r²SCAN's", "program": "The DFT code and BoltzTraP2 26.3.1"}, "notes": ["BoltzTraP2 interpolated the bands from 80 k-points that symmetry leaves distinct, and misses further points near the edges by about 1 meV.", "Each mass is that of one parabolic band with as many holes and the same conductivity or Seebeck coefficient.", "While one sign of carrier conducts, the coefficient depends on how the relaxation time changes with energy, and not on its length. The second set of values has scattering in proportion to the density of states, which in doped crystals missed measurements by more, nearly always falling short, and sometimes had the wrong sign.", "Doping only moves the Fermi level in the static crystal's bands, which is crude at 10²¹ per cm³. Phonon drag and polarons are left out, and whether the crystal can be so doped or so heated isn't calculated.", "The remaining notes are on the crystal's structure and ground state.", "The gap in r²SCAN is typically 20 to 30% too narrow, by our tests."], "caution": "Some of these results are doubtful; see the notes after them.", "values": {"net_doping_per_cm3": [1e+18, 1e+19, 1e+20, 1e+21], "seebeck_coefficient_microvolt_per_K": {"300 K": [757, 559, 360, 163], "600 K": [813, 614, 416, 217], "900 K": [843, 645, 447, 248]}, "seebeck_coefficient_with_scattering_by_density_of_states_microvolt_per_K": {"300 K": [751, 553, 355, 160], "600 K": [810, 612, 413, 215], "900 K": [841, 643, 444, 246]}, "conductivity_over_relaxation_time_1e18_per_ohm_m_s": {"300 K": [0.016, 0.16, 1.6, 16], "600 K": [0.015, 0.15, 1.5, 15], "900 K": [0.014, 0.14, 1.4, 14]}, "fermi_level_below_the_valence_band_top_eV": {"300 K": [-0.17, -0.12, -0.05, 0.02], "600 K": [-0.39, -0.27, -0.15, -0.02], "900 K": [-0.62, -0.44, -0.26, -0.07]}, "conductivity_mass_in_electron_masses": {"300 K": [1.7, 1.7, 1.7, 1.8], "600 K": [1.9, 1.9, 1.9, 1.9], "900 K": [2.0, 2.0, 2.0, 2.1]}, "seebeck_mass_in_electron_masses": {"300 K": [7.7, 7.7, 7.6, 6.9], "600 K": [5.9, 5.9, 5.9, 5.6], "900 K": [5.0, 5.0, 5.0, 4.8]}, "highest_power_factor_over_relaxation_time_1e10_W_per_m_K2_s": {"300 K": 42, "600 K": 69, "900 K": 84}, "doping_at_that_power_factor_per_cm3": {"300 K": 9e+20, "600 K": 1e+21, "900 K": 1e+21}, "seebeck_coefficient_at_that_power_factor_microvolt_per_K": {"300 K": 173, "600 K": 217, "900 K": 248}, "gap_of_these_bands_eV": 7.16}, "structure": {"origin_choice": 2, "cell": {"a": 7.401}, "sites": [["Si", "8a", 0.125, 0.125, 0.125], ["O", "16c", 0, 0, 0]], "relaxed_in": "r²SCAN", "starting_structure": "a calculated one from the Materials Project"}, "ground_state": {"method": "r²SCAN", "program": "dft", "energy_above_hull_meV_per_atom": 25, "magnetic_order": "none"}, "notes_on_the_results": {"notes": ["The bands are r²SCAN's, corrected by a fit to HSE06's own levels at 56 k-points. Near the edges the fit misses a point that is left out of it by about 1 meV, on average.", "The bands have a gap of 7.16 eV, against a gap of 6.05 eV in r²SCAN with spin–orbit coupling.", "Within 0.3 eV of their top, the valence bands have maxima at Γ (one valley, shared by 2 bands) and at Γ (one valley, 0.02 eV lower).", "The highest power factor is sought among the dopings of 10¹⁷ to 10²¹ per cm³ that give the coefficient the carriers' own sign, and leave the Fermi level within 0.5 eV of the gap. At 600 and 900 K it is still rising at one of those limits.", "The remaining notes are on the crystal's structure and ground state.", "The crystal lies 25 meV per atom above another structure of this formula, a measured one (COD 9005017) in space group P3_221."], "on_the_method": {"known_error": "In our only tests with gaps over 1 eV in r²SCAN, on three oxides and TiCoSb, whose gaps reach 2.2 eV, it fell short of all 14 measured coefficients, typically by a third."}}, "run_times": {"this_property": ["r²SCAN+SOC single point with band energies, 3 runs (6 atoms, 5×5×5 k-mesh): from 7 s (bands at 20 k-points) to 8 s (bands at 18 k-points) on 4 vCPUs (AMD EPYC), summing to 22 s.", "r²SCAN+SOC single point with band energies (6 atoms, 5×5×5 k-mesh, bands at 70 k-points): 7 s on 16 vCPUs (AMD EPYC).", "Gaussian-process model of a hybrid's correction to the bands, 3 runs: 1 to 2 s each on 4 vCPUs, summing to 4 s.", "HSE06+SOC single point with band energies, 2 runs (6 atoms, 4×4×4 k-mesh, light settings): 32 s (bands at 28 k-points) and 33 s (bands at 20 k-points) on 16 vCPUs (AMD EPYC).", "BoltzTraP2, band interpolation and Boltzmann transport (6 atoms, 4 bands, 80 irreducible k-points): 7 s on 4 vCPUs (AMD EPYC).", "BoltzTraP2, band interpolation and search for valleys (6 atoms, 4 bands, 80 irreducible k-points): 3 s on 4 vCPUs (AMD EPYC).", "Together these used 22 vCPU-minutes."]}}